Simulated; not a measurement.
{"series": "Core levels after adsorption of SiMe3(NMe2) on α-Al₂O₃(0001)", "what_changes": "how the surface is ended", "about": "These values are gathered from the members' own records, and the series may have further members that aren't given here. A pair of members is compared in the methods that have both. The methods disagree on it if two put it in opposite orders, each by more than any stated margin, and it's otherwise too close to tell if one is within that margin. Signs are counted likewise. A percentage is null where the mean size is within the margin. Agreement between methods doesn't show that they're right.", "quantities": [{"quantity": "Si 2p3/2 binding energy from the clean face's vacuum level, in eV", "methods_and_checks": ["Plane-wave PAW DFT in VASP 6.6.1, as the difference of total energies with and without a core hole, corrected on a surface for the hole's periodic images. Each functional takes the same structure, which r²SCAN+rVV10 in our DFT code relaxed, mostly from a learned potential's proposal. Each element's binding energies are tied to one measured line, so the functionals' agreement on their size shows little, and it's their changes between members that test them. The runs have a frozen core, and on our test molecules r²SCAN's 2p shifts of Al, Si, P and S were on average 6 to 7% larger than all-electron PySCF's, by up to 0.6 eV, and some metals' were off by as large a share or more. A small shift whose initial- and final-state parts nearly cancel can be off by a larger one. A member with unlike atoms of an element gives the sort that its note names. Unless the quantity names an element, that atom can be of another element from one member to the next, as the one that binds comes first. Outside metals each face has its own zero, its vacuum level, so a change of binding energy between faces includes that of their potentials, and spectra wouldn't show it as it stands. Members can differ in their site and coverage, and their own records have the known errors."], "members": [{"member": "bare α-Al₂O₃(0001)", "note": "2p3/2 of Si in SiMe3(NMe2), bonded to N and 3 C; its sort is unchecked against measurements", "r²SCAN": 106.2, "HSE06": 106.24, "PBEsol": 106.17}, {"member": "hydroxylated α-Al₂O₃(0001), with 15.3 bridging OH per nm²", "note": "2p3/2 of Si in SiMe3(NMe2) (which has no bond to the surface), bonded to N and 3 C; its sort is unchecked against measurements", "r²SCAN": 105.27, "HSE06": 105.29, "PBEsol": 105.24}], "agreement": {"margin": 0.1, "all methods": {"on_each_member's_sign": {"agree": 2, "disagree": 0}, "on_each_pair's_order": {"agree": 1, "disagree": 0}}, "HSE06 against r²SCAN": {"on_each_member's_sign": {"agree": 2, "disagree": 0}, "on_each_pair's_order": {"agree": 1, "disagree": 0}, "mean_difference": 0.03, "mean_absolute_difference_as_percent_of_the_mean_size": 0.0, "mean_absolute_difference_in_changes_between_members_as_percent_of_their_mean_size": 2.2}, "PBEsol against r²SCAN": {"on_each_member's_sign": {"agree": 2, "disagree": 0}, "on_each_pair's_order": {"agree": 1, "disagree": 0}, "mean_difference": -0.03, "mean_absolute_difference_as_percent_of_the_mean_size": 0.0, "mean_absolute_difference_in_changes_between_members_as_percent_of_their_mean_size": 0.0}}}, {"quantity": "shift from free SiMe3(NMe2)'s Si bonded to N and 3 C, in eV", "methods_and_checks": ["Plane-wave PAW DFT in VASP 6.6.1, as the difference of total energies with and without a core hole, corrected on a surface for the hole's periodic images. Each functional takes the same structure, which r²SCAN+rVV10 in our DFT code relaxed, mostly from a learned potential's proposal. Each element's binding energies are tied to one measured line, so the functionals' agreement on their size shows little, and it's their changes between members that test them. The runs have a frozen core, and on our test molecules r²SCAN's 2p shifts of Al, Si, P and S were on average 6 to 7% larger than all-electron PySCF's, by up to 0.6 eV, and some metals' were off by as large a share or more. A small shift whose initial- and final-state parts nearly cancel can be off by a larger one. A member with unlike atoms of an element gives the sort that its note names. Unless the quantity names an element, that atom can be of another element from one member to the next, as the one that binds comes first. Outside metals each face has its own zero, its vacuum level, so a change of binding energy between faces includes that of their potentials, and spectra wouldn't show it as it stands. Members can differ in their site and coverage, and their own records have the known errors."], "members": [{"member": "bare α-Al₂O₃(0001)", "note": "2p3/2 of Si in SiMe3(NMe2), bonded to N and 3 C; counted from free SiMe3(NMe2)'s Si bonded to N and 3 C; its sort is unchecked against measurements", "r²SCAN": 0.35, "HSE06": 0.36, "PBEsol": 0.32}, {"member": "hydroxylated α-Al₂O₃(0001), with 15.3 bridging OH per nm²", "note": "2p3/2 of Si in SiMe3(NMe2) (which has no bond to the surface), bonded to N and 3 C; counted from free SiMe3(NMe2)'s Si bonded to N and 3 C; its sort is unchecked against measurements", "r²SCAN": -0.59, "HSE06": -0.59, "PBEsol": -0.62}], "agreement": {"margin": 0.1, "all methods": {"on_each_member's_sign": {"agree": 2, "disagree": 0}, "on_each_pair's_order": {"agree": 1, "disagree": 0}}, "HSE06 against r²SCAN": {"on_each_member's_sign": {"agree": 2, "disagree": 0}, "on_each_pair's_order": {"agree": 1, "disagree": 0}, "mean_difference": 0.005, "mean_absolute_difference_as_percent_of_the_mean_size": 1.1, "mean_absolute_difference_in_changes_between_members_as_percent_of_their_mean_size": 1.1}, "PBEsol against r²SCAN": {"on_each_member's_sign": {"agree": 2, "disagree": 0}, "on_each_pair's_order": {"agree": 1, "disagree": 0}, "mean_difference": -0.03, "mean_absolute_difference_as_percent_of_the_mean_size": 6.4, "mean_absolute_difference_in_changes_between_members_as_percent_of_their_mean_size": 0.0}}}, {"quantity": "N 1s binding energy from the clean face's vacuum level, in eV", "methods_and_checks": ["Plane-wave PAW DFT in VASP 6.6.1, as the difference of total energies with and without a core hole, corrected on a surface for the hole's periodic images. Each functional takes the same structure, which r²SCAN+rVV10 in our DFT code relaxed, mostly from a learned potential's proposal. Each element's binding energies are tied to one measured line, so the functionals' agreement on their size shows little, and it's their changes between members that test them. The runs have a frozen core, and on our test molecules r²SCAN's 2p shifts of Al, Si, P and S were on average 6 to 7% larger than all-electron PySCF's, by up to 0.6 eV, and some metals' were off by as large a share or more. A small shift whose initial- and final-state parts nearly cancel can be off by a larger one. A member with unlike atoms of an element gives the sort that its note names. Unless the quantity names an element, that atom can be of another element from one member to the next, as the one that binds comes first. Outside metals each face has its own zero, its vacuum level, so a change of binding energy between faces includes that of their potentials, and spectra wouldn't show it as it stands. Members can differ in their site and coverage, and their own records have the known errors."], "members": [{"member": "bare α-Al₂O₃(0001)", "note": "1s of N in SiMe3(NMe2), bonded to 2 C and Si, and to Al of the surface; its sort is unchecked against measurements", "r²SCAN": 404.9, "HSE06": 404.97, "PBEsol": 405.02}, {"member": "hydroxylated α-Al₂O₃(0001), with 15.3 bridging OH per nm²", "note": "1s of N in SiMe3(NMe2) (which has no bond to the surface), bonded to 2 C and Si; its sort is unchecked against measurements", "r²SCAN": 403.23, "HSE06": 403.26, "PBEsol": 403.36}], "agreement": {"margin": 0.1, "all methods": {"on_each_member's_sign": {"agree": 2, "disagree": 0}, "on_each_pair's_order": {"agree": 1, "disagree": 0}}, "HSE06 against r²SCAN": {"on_each_member's_sign": {"agree": 2, "disagree": 0}, "on_each_pair's_order": {"agree": 1, "disagree": 0}, "mean_difference": 0.05, "mean_absolute_difference_as_percent_of_the_mean_size": 0.0, "mean_absolute_difference_in_changes_between_members_as_percent_of_their_mean_size": 2.4}, "PBEsol against r²SCAN": {"on_each_member's_sign": {"agree": 2, "disagree": 0}, "on_each_pair's_order": {"agree": 1, "disagree": 0}, "mean_difference": 0.125, "mean_absolute_difference_as_percent_of_the_mean_size": 0.0, "mean_absolute_difference_in_changes_between_members_as_percent_of_their_mean_size": 0.6}}}, {"quantity": "shift from free SiMe3(NMe2)'s N bonded to 2 C and Si, in eV", "methods_and_checks": ["Plane-wave PAW DFT in VASP 6.6.1, as the difference of total energies with and without a core hole, corrected on a surface for the hole's periodic images. Each functional takes the same structure, which r²SCAN+rVV10 in our DFT code relaxed, mostly from a learned potential's proposal. Each element's binding energies are tied to one measured line, so the functionals' agreement on their size shows little, and it's their changes between members that test them. The runs have a frozen core, and on our test molecules r²SCAN's 2p shifts of Al, Si, P and S were on average 6 to 7% larger than all-electron PySCF's, by up to 0.6 eV, and some metals' were off by as large a share or more. A small shift whose initial- and final-state parts nearly cancel can be off by a larger one. A member with unlike atoms of an element gives the sort that its note names. Unless the quantity names an element, that atom can be of another element from one member to the next, as the one that binds comes first. Outside metals each face has its own zero, its vacuum level, so a change of binding energy between faces includes that of their potentials, and spectra wouldn't show it as it stands. Members can differ in their site and coverage, and their own records have the known errors."], "members": [{"member": "bare α-Al₂O₃(0001)", "note": "1s of N in SiMe3(NMe2), bonded to 2 C and Si, and to Al of the surface; counted from free SiMe3(NMe2)'s N bonded to 2 C and Si; its sort is unchecked against measurements", "r²SCAN": 1.17, "HSE06": 1.2, "PBEsol": 1.13}, {"member": "hydroxylated α-Al₂O₃(0001), with 15.3 bridging OH per nm²", "note": "1s of N in SiMe3(NMe2) (which has no bond to the surface), bonded to 2 C and Si; counted from free SiMe3(NMe2)'s N bonded to 2 C and Si; its sort is unchecked against measurements", "r²SCAN": -0.51, "HSE06": -0.5, "PBEsol": -0.53}], "agreement": {"margin": 0.1, "all methods": {"on_each_member's_sign": {"agree": 2, "disagree": 0}, "on_each_pair's_order": {"agree": 1, "disagree": 0}}, "HSE06 against r²SCAN": {"on_each_member's_sign": {"agree": 2, "disagree": 0}, "on_each_pair's_order": {"agree": 1, "disagree": 0}, "mean_difference": 0.02, "mean_absolute_difference_as_percent_of_the_mean_size": 2.4, "mean_absolute_difference_in_changes_between_members_as_percent_of_their_mean_size": 1.2}, "PBEsol against r²SCAN": {"on_each_member's_sign": {"agree": 2, "disagree": 0}, "on_each_pair's_order": {"agree": 1, "disagree": 0}, "mean_difference": -0.03, "mean_absolute_difference_as_percent_of_the_mean_size": 3.6, "mean_absolute_difference_in_changes_between_members_as_percent_of_their_mean_size": 1.2}}}, {"quantity": "C 1s binding energy from the clean face's vacuum level, in eV", "methods_and_checks": ["Plane-wave PAW DFT in VASP 6.6.1, as the difference of total energies with and without a core hole, corrected on a surface for the hole's periodic images. Each functional takes the same structure, which r²SCAN+rVV10 in our DFT code relaxed, mostly from a learned potential's proposal. Each element's binding energies are tied to one measured line, so the functionals' agreement on their size shows little, and it's their changes between members that test them. The runs have a frozen core, and on our test molecules r²SCAN's 2p shifts of Al, Si, P and S were on average 6 to 7% larger than all-electron PySCF's, by up to 0.6 eV, and some metals' were off by as large a share or more. A small shift whose initial- and final-state parts nearly cancel can be off by a larger one. A member with unlike atoms of an element gives the sort that its note names. Unless the quantity names an element, that atom can be of another element from one member to the next, as the one that binds comes first. Outside metals each face has its own zero, its vacuum level, so a change of binding energy between faces includes that of their potentials, and spectra wouldn't show it as it stands. Members can differ in their site and coverage, and their own records have the known errors."], "members": [{"member": "bare α-Al₂O₃(0001)", "note": "1s of C in SiMe3(NMe2), bonded to 3 H and N; its sort is unchecked against measurements", "r²SCAN": 291.05, "HSE06": 291.08, "PBEsol": 291.0}, {"member": "hydroxylated α-Al₂O₃(0001), with 15.3 bridging OH per nm²", "note": "1s of C in SiMe3(NMe2) (which has no bond to the surface), bonded to 3 H and N; its sort is unchecked against measurements", "r²SCAN": 290.42, "HSE06": 290.43, "PBEsol": 290.36}], "agreement": {"margin": 0.1, "all methods": {"on_each_member's_sign": {"agree": 2, "disagree": 0}, "on_each_pair's_order": {"agree": 1, "disagree": 0}}, "HSE06 against r²SCAN": {"on_each_member's_sign": {"agree": 2, "disagree": 0}, "on_each_pair's_order": {"agree": 1, "disagree": 0}, "mean_difference": 0.02, "mean_absolute_difference_as_percent_of_the_mean_size": 0.0, "mean_absolute_difference_in_changes_between_members_as_percent_of_their_mean_size": 3.2}, "PBEsol against r²SCAN": {"on_each_member's_sign": {"agree": 2, "disagree": 0}, "on_each_pair's_order": {"agree": 1, "disagree": 0}, "mean_difference": -0.055, "mean_absolute_difference_as_percent_of_the_mean_size": 0.0, "mean_absolute_difference_in_changes_between_members_as_percent_of_their_mean_size": 1.6}}}, {"quantity": "shift from free SiMe3(NMe2)'s C bonded to 3 H and N, in eV", "methods_and_checks": ["Plane-wave PAW DFT in VASP 6.6.1, as the difference of total energies with and without a core hole, corrected on a surface for the hole's periodic images. Each functional takes the same structure, which r²SCAN+rVV10 in our DFT code relaxed, mostly from a learned potential's proposal. Each element's binding energies are tied to one measured line, so the functionals' agreement on their size shows little, and it's their changes between members that test them. The runs have a frozen core, and on our test molecules r²SCAN's 2p shifts of Al, Si, P and S were on average 6 to 7% larger than all-electron PySCF's, by up to 0.6 eV, and some metals' were off by as large a share or more. A small shift whose initial- and final-state parts nearly cancel can be off by a larger one. A member with unlike atoms of an element gives the sort that its note names. Unless the quantity names an element, that atom can be of another element from one member to the next, as the one that binds comes first. Outside metals each face has its own zero, its vacuum level, so a change of binding energy between faces includes that of their potentials, and spectra wouldn't show it as it stands. Members can differ in their site and coverage, and their own records have the known errors."], "members": [{"member": "bare α-Al₂O₃(0001)", "note": "1s of C in SiMe3(NMe2), bonded to 3 H and N; counted from free SiMe3(NMe2)'s C bonded to 3 H and N; its sort is unchecked against measurements", "r²SCAN": -0.11, "HSE06": -0.09, "PBEsol": -0.14}, {"member": "hydroxylated α-Al₂O₃(0001), with 15.3 bridging OH per nm²", "note": "1s of C in SiMe3(NMe2) (which has no bond to the surface), bonded to 3 H and N; counted from free SiMe3(NMe2)'s C bonded to 3 H and N; its sort is unchecked against measurements", "r²SCAN": -0.74, "HSE06": -0.74, "PBEsol": -0.78}], "agreement": {"margin": 0.1, "all methods": {"on_each_member's_sign": {"agree": 1, "disagree": 0, "too_close_to_tell": 1}, "on_each_pair's_order": {"agree": 1, "disagree": 0}}, "HSE06 against r²SCAN": {"on_each_member's_sign": {"agree": 1, "disagree": 0, "too_close_to_tell": 1}, "on_each_pair's_order": {"agree": 1, "disagree": 0}, "mean_difference": 0.01, "mean_absolute_difference_as_percent_of_the_mean_size": 2.4, "mean_absolute_difference_in_changes_between_members_as_percent_of_their_mean_size": 3.2}, "PBEsol against r²SCAN": {"on_each_member's_sign": {"agree": 2, "disagree": 0}, "on_each_pair's_order": {"agree": 1, "disagree": 0}, "mean_difference": -0.035, "mean_absolute_difference_as_percent_of_the_mean_size": 8.2, "mean_absolute_difference_in_changes_between_members_as_percent_of_their_mean_size": 1.6}}}, {"quantity": "shift from free SiMe3(NMe2)'s C bonded to 3 H and Si, in eV", "methods_and_checks": ["Plane-wave PAW DFT in VASP 6.6.1, as the difference of total energies with and without a core hole, corrected on a surface for the hole's periodic images. Each functional takes the same structure, which r²SCAN+rVV10 in our DFT code relaxed, mostly from a learned potential's proposal. Each element's binding energies are tied to one measured line, so the functionals' agreement on their size shows little, and it's their changes between members that test them. The runs have a frozen core, and on our test molecules r²SCAN's 2p shifts of Al, Si, P and S were on average 6 to 7% larger than all-electron PySCF's, by up to 0.6 eV, and some metals' were off by as large a share or more. A small shift whose initial- and final-state parts nearly cancel can be off by a larger one. A member with unlike atoms of an element gives the sort that its note names. Unless the quantity names an element, that atom can be of another element from one member to the next, as the one that binds comes first. Outside metals each face has its own zero, its vacuum level, so a change of binding energy between faces includes that of their potentials, and spectra wouldn't show it as it stands. Members can differ in their site and coverage, and their own records have the known errors."], "members": [{"member": "bare α-Al₂O₃(0001)", "note": "1s of C in SiMe3(NMe2), bonded to 3 H and Si; counted from free SiMe3(NMe2)'s C bonded to 3 H and Si; its sort is unchecked against measurements", "r²SCAN": -0.25, "HSE06": -0.25, "PBEsol": -0.29}, {"member": "hydroxylated α-Al₂O₃(0001), with 15.3 bridging OH per nm²", "note": "1s of C in SiMe3(NMe2) (which has no bond to the surface), bonded to 3 H and Si; counted from free SiMe3(NMe2)'s C bonded to 3 H and Si; its sort is unchecked against measurements", "r²SCAN": -0.8, "HSE06": -0.8, "PBEsol": -0.85}], "agreement": {"margin": 0.1, "all methods": {"on_each_member's_sign": {"agree": 2, "disagree": 0}, "on_each_pair's_order": {"agree": 1, "disagree": 0}}, "HSE06 against r²SCAN": {"on_each_member's_sign": {"agree": 2, "disagree": 0}, "on_each_pair's_order": {"agree": 1, "disagree": 0}, "mean_difference": 0.0, "mean_absolute_difference_as_percent_of_the_mean_size": 0.0, "mean_absolute_difference_in_changes_between_members_as_percent_of_their_mean_size": 0.0}, "PBEsol against r²SCAN": {"on_each_member's_sign": {"agree": 2, "disagree": 0}, "on_each_pair's_order": {"agree": 1, "disagree": 0}, "mean_difference": -0.045, "mean_absolute_difference_as_percent_of_the_mean_size": 8.6, "mean_absolute_difference_in_changes_between_members_as_percent_of_their_mean_size": 1.8}}}]}